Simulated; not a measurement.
{"formula": "C5H12N2O", "space_group": "C2/c", "property": "refractive index and optical absorption", "method": {"name": "r²SCAN+rVV10 by independent particles, moved to HSE06's gap, without excitons, local fields, phonons or spin–orbit coupling", "program": "dft", "known_error": "In our tests on three crystals of molecules or rare-gas atoms the refractive index was 6 to 9% too high, partly because their relaxed cells are denser than the measured ones."}, "notes": ["Local fields, which are strong in a molecule or a molecular ion, would lower the index most along its bonds, and can halve the birefringence, though they hardly changed a carbonate's.", "The onsets rest on HSE06's gap, which is too narrow in such crystals, and leave out excitons, which lower a real edge and so take back much of that error, or reverse it. In our two tests, that gap lay 0.3 and 0.4 eV above the measured edge of absorption.", "The remaining notes are on the crystal's structure and ground state.", "In a crystal of molecules, the gap in r²SCAN+rVV10 was typically 35 to 45% narrower than by G₀W₀ in our tests."], "values": {"refractive_index_at_long_wavelengths": 1.61, "electronic_permittivity": 2.59, "refractive_index_at_589_nm": 1.63, "refractive_index_at_589_nm_by_polarisation": {"at 47° from c": 1.53, "along b": 1.66, "at 41° from a": 1.68}, "birefringence_at_long_wavelengths": 0.136, "birefringence_at_589_nm": 0.147, "abbe_number": 52, "onset_of_direct_absorption_at_1_per_μm_eV": 6.27, "onset_above_band_gap_eV": 0.21, "onset_of_direct_absorption_at_10_per_μm_eV": 6.35, "direct_absorption_at_589_nm_per_μm": 0, "efficiency_of_an_ideal_solar_cell_0.5_μm_thick_by_direct_absorption_percent": 0.0}, "structure": {"cell": {"a": 10.141, "b": 6.186, "c": 9.6, "beta": 95.9}, "sites": [["C", "4e", 0, 0.0165, 0.25], ["C", "8f", 0.0503, 0.3068, 0.6092], ["C", "8f", 0.1902, 0.0133, 0.1158], ["H", "8f", 0.0445, 0.3639, 0.8628], ["H", "8f", 0.0434, 0.2863, 0.4954], ["H", "8f", 0.1244, 0.4308, 0.6404], ["H", "8f", 0.1637, 0.0472, 0.0042], ["H", "8f", 0.2109, 0.1656, 0.1703], ["H", "8f", 0.2208, 0.4121, 0.3742], ["O", "4e", 0, 0.2169, 0.25], ["N", "8f", 0.0848, 0.1004, 0.6762]], "relaxed_in": "r²SCAN+rVV10", "starting_structure": "a measured one from the Crystallography Open Database"}, "ground_state": {"method": "r²SCAN+rVV10", "program": "dft", "energy_above_hull_meV_per_atom": 126, "magnetic_order": "none"}, "notes_on_the_results": {"notes": ["Every transition is moved up by 1.07 eV, which makes the least direct gap 6.18 eV, as in HSE06. The band gap in HSE06 is 6.06 eV, and without phonons nothing is absorbed between the two.", "The transition across r²SCAN+rVV10's least direct gap, at Γ, is forbidden or nearly so: its Kane energy 2|p|²/m is under 0.01 eV. The first transition at that point whose mean Kane energy is 1 eV or more lies 0.49 eV higher.", "Some polarisation reaches 1 per μm at 6.23 eV, and at 6.36 eV all of them do, a spread of 0.14 eV. The first polarisation lies at 21° from c and the last along b, 90° apart.", "Up to 13 eV, the mean ε₂, smoothed by 0.1 eV, has peaks of 2.8 at 6.8 eV and 1.3 at 8.0 eV.", "The remaining notes are on the crystal's structure and ground state.", "Its volume ends 10% smaller than in the measured structure from which it began. The calculation leaves out thermal and zero-point expansion.", "Another structure of this formula, a measured one (COD 1100992) in space group P2_1/c, made of separate C₅H₁₂ON₂ molecules whose atoms are bonded differently, lies 73 meV per atom below the crystal."]}, "run_times": {"this_property": ["HSE06 single point with band energies (40 atoms, 18 k-points, bands at 5 k-points): 15 s on 16 vCPUs (AMD EPYC).", "r²SCAN+rVV10 single point with independent-particle optics (40 atoms, 64 k-points, 131 bands, k·p interpolation between the k-points): 20 s on 16 vCPUs (AMD EPYC).", "r²SCAN+rVV10 single point with independent-particle optics (40 atoms, 64 k-points, 1 k-point for the optics, 60 empty bands): 12 s on 16 vCPUs (AMD EPYC).", "Together these used 13 vCPU-minutes."]}}